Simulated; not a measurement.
{"formula": "LiInMo3O8", "space_group": "P3m1", "property": "relaxed structure and formation energy", "method": {"name": "r²SCAN+U (U = 2.7 eV on Mo)", "program": "our DFT code", "known_error": "On oxides and halides with a U in our tests, it missed measured formation enthalpies by 0.03 eV per atom and volumes by 1% on average. Its competing phases and elements may have used any of our builds. Put on one zero, their energies agreed within 0.13 meV per atom in nine of ten, but about one magnetic run in fifty ended in another state."}, "notes": ["A learned potential took the relaxation's first steps, and DFT finished it. No distortion of lower symmetry was looked for, except any that an order of spins or orbitals brings, so the crystal may be unstable against one.", "The hull is built from a list of measured and predicted phases of these elements, in the same method. Most of those were relaxed by a learned potential and then loosely by DFT, which in a few left the potential's cell as it was.", "The energies of the metals with a U, and of O₂, F₂ and Cl₂, each have a shift that is fitted to measured formation enthalpies.", "A label such as O1 counts that element's sites, in the structure's order.", "The formation energy is relative to bcc Li, tetragonal In, Mo's fitted energy and O₂'s fitted energy.", "Our list of phases has no other structure of this formula, so none was compared.", "In r²SCAN+U, our DFT code puts Mo₂O₃, of which our lists have no measured sample, 0.2 eV per Mo below a mixture of Mo and MoO₂, with the metal at its fitted energy. VASP, whose U acts on other orbitals, puts it 0.1 eV above. So the energy of a reaction in which trivalent Mo changes its valence is unsure by a few tenths of an eV per Mo, which can bear on the energy above the hull.", "In our tests on oxides, the gap in r²SCAN with a U missed measured ones by 0.5 eV on average, and was about as often too wide as too narrow."], "caution": "Some of these results are doubtful; see the notes after them.", "structure": {"cell": {"a": 5.746, "c": 5.012}, "sites": [["Li", "1a", 0, 0, 0], ["In", "1b", "1/3", "2/3", 0.0326], ["Mo", "3d", 0.8131, 0.1869, 0.5546], ["O", "1a", 0, 0, 0.3607], ["O", "1c", "2/3", "1/3", 0.8363], ["O", "3d", 0.1585, 0.8415, 0.7795], ["O", "3d", 0.5004, 0.4996, 0.3175]], "relaxed_in": "r²SCAN+U (U = 2.7 eV on Mo)", "before_relaxation": {"source": "a calculated one from the Materials Project", "space_group": "P3m1", "cell": {"a": 5.848, "c": 5.091}, "sites": [["Li", "1a", 0, 0, 0], ["In", "1b", "1/3", "2/3", 0.0309], ["Mo", "3d", 0.8135, 0.1865, 0.5534], ["O", "1a", 0, 0, 0.3614], ["O", "1c", "2/3", "1/3", 0.8347], ["O", "3d", 0.1587, 0.8413, 0.7782], ["O", "3d", 0.5001, 0.4999, 0.3155]]}}, "values": {"formation_energy_eV_per_atom": -1.985, "energy_above_hull_meV_per_atom": 72, "band_gap_eV": 2.22, "gap_is_direct": true, "least_direct_gap_eV": 2.22, "density_g_per_cm3": 6.23, "volume_Å3_per_atom": 11.03, "magnetic_order": "none", "dimensions_of_bonding": 3, "is_polar": true, "nearest_neighbours_Å": {"Li–O": 1.81, "Mo–O": 1.97, "In–O": 2.15}, "neighbours": {"Li": "4 O (1 at 1.81 and 3 at 1.93 Å) [LiO₄, with angles of 90 and 125°]", "In": "6 O (3 at 2.15 and 3 at 2.19 Å) [InO₆ octahedron, angles 82 to 94°]", "Mo": "6 O at 1.97 to 2.10 Å and 2 Mo at 2.52 Å [MoO₆ octahedron, angles 78 to 101°]", "O1": "1 Li at 1.81 Å and 3 Mo at 2.10 Å", "O2": "3 Mo at 2.03 Å", "O3": "1 Li at 1.93 Å, 2 Mo at 2.07 Å and 1 In at 2.15 Å", "O4": "2 Mo at 1.97 Å (80° apart) and 1 In at 2.19 Å"}, "shortest_distances_of_other_pairs_Å": {"Li–Mo": 2.91, "Li–In": 3.32, "In–Mo": 3.75}, "lowest_mixture_of_other_formulas": [{"formula": "MoO2", "space_group": "P4_2/mnm", "share_of_atoms": 0.346, "formation_energy_eV_per_atom": -2.052, "structure_is_from": "the Materials Project"}, {"formula": "Li2MoO4", "space_group": "R-3", "share_of_atoms": 0.269, "formation_energy_eV_per_atom": -2.242, "structure_is_from": "the Materials Project"}, {"formula": "In2O3", "space_group": "Ia-3", "share_of_atoms": 0.192, "formation_energy_eV_per_atom": -1.94, "structure_is_from": "the Materials Project"}, {"formula": "Mo2O3", "space_group": "R-3c", "share_of_atoms": 0.192, "formation_energy_eV_per_atom": -1.926, "structure_is_by_analogy": true}], "energy_above_that_mixture_meV_per_atom": 72}, "notes_on_the_results": {"notes": ["Through its 4 O, Li shares edges with 3 Mo, and corners with 3 In and 3 Mo. Through its 6 O, In shares corners with 3 Li and 12 Mo. Through its 6 O, Mo shares edges with 1 Li and 4 Mo, and corners with 1 Li and 4 In.", "The relaxed crystal is itself among the listed phases, one from the Materials Project, and the Materials Project or the COD lists a sample in its space group.", "No moments survive from a start with parallel spins.", "Occupations of the d shells' natural orbitals, out of 1 for each spin, with U = 2.7 eV on Mo: Mo, 0.62, 0.56, 0.35, 0.33, 0.29 in both spins.", "The band gap is direct, at M. The valence bands are as high at a point near k = (0.38, 0, 0.04), to within 0.01 eV. Here k is in the reciprocal axes of the conventional cell.", "A U works against bonds between atoms of Mo or W, and favours moments in their place. In our tests on real crystals that kept such bonds, the U raised the energies above the hull of four oxides of the type A₂Mo₃O₈ by 90 to 125 meV per atom, but those of two other oxides by under 40. There are such bonds in this crystal, whose energy above the hull may therefore be much too high, unless the competing phases have them too."]}, "run_times": {"relaxation_and_ground_state": ["Our DFT code, r²SCAN+U single point, 2 runs (13 atoms): 12 s (80 k-points, spin-polarised) and 15 s (384 k-points) on 4 vCPUs (AMD EPYC).", "Our DFT code, r²SCAN+U relaxation (13 atoms, 80 k-points, 8 steps): 19 s on 4 vCPUs (AMD EPYC).", "Our DFT code, r²SCAN+U single point with band energies (13 atoms, 384 k-points, bands at 78 k-points): 10 s on 16 vCPUs (AMD EPYC).", "Our DFT code, r²SCAN+U single point with band energies, 2 runs (13 atoms, 384 k-points): 19 s (bands at 24 k-points) and 19 s (bands at 15 k-points) on 4 vCPUs (AMD EPYC).", "Together these used 8.3 vCPU-minutes."]}}